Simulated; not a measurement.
{"formula": "SrNiSi2O6", "space_group": "C2/c", "property": "magnetic ground state among collinear orders", "method": {"name": "r²SCAN+U (U = 2.4 eV on Ni)", "program": "dft", "known_error": "On oxides and halides with a U in our tests, it told rightly whether a magnet has a net moment or is an antiferromagnet in 158 of 184, missed measured ordered moments by 0.3 μB on average, and gave an order to 10 of 11 that really have none. Its competing phases and elements may have used one too. Put on one zero, their energies agreed within 0.13 meV per atom in nine of ten, but about one magnetic run in fifty ended in another state."}, "notes": ["The moments are spins alone, and a site's is that within a sphere whose radius is about 0.4 of its atom's shortest bond.", "A label such as O1 counts that element's sites, in the structure's order.", "In our tests on oxides of divalent Mn or Ni, the gap in r²SCAN with a U was mostly too narrow, by up to 1.8 eV."], "caution": "Some of these results are doubtful; see the notes after them.", "values": {"magnetic_order": "antiferromagnetic", "kind_of_order_is_decided_in_this_method": true, "net_moment_μB_per_formula_unit": 0.0, "site_moments_μB": {"Ni": [1.73, -1.73], "O1": [0.06, -0.06]}, "list_of_orders": [{"order": "the ground state's order (spins opposed in none of the Ni–Ni pairs at 3.13 Å and all at 5.73 Å)", "energy_meV_per_magnetic_atom": -1.7}, {"order": "spins opposed in none of the Ni–Ni pairs at 3.13 Å and half at 5.73 Å", "energy_meV_per_magnetic_atom": -0.8}, {"order": "spins opposed in half of the Ni–Ni pairs at 3.13 Å and half at 5.73 Å", "energy_meV_per_magnetic_atom": -0.1}, {"order": "parallel spins", "energy_meV_per_magnetic_atom": 0}, {"order": "spins opposed in all of the Ni–Ni pairs at 3.13 Å and none at 5.73 Å", "energy_meV_per_magnetic_atom": 1.5}]}, "structure": {"cell": {"a": 9.822, "b": 9.184, "c": 5.261, "beta": 104.9}, "sites": [["Sr", "4e", 0, 0.1992, 0.25], ["Ni", "4e", 0, 0.5921, 0.25], ["Si", "8f", 0.2166, 0.0909, 0.7892], ["O", "8f", 0.1145, 0.4215, 0.1361], ["O", "8f", 0.1463, 0.2461, 0.7085], ["O", "8f", 0.1531, 0.0151, 0.0226]], "relaxed_in": "r²SCAN+U (U = 2.4 eV on Ni)", "starting_structure": "a calculated one from the Open Quantum Materials Database"}, "ground_state": {"method": "r²SCAN+U", "program": "dft", "energy_above_hull_meV_per_atom": 0}, "notes_on_the_results": {"notes": ["By their coarse meshes of k-points, the list's energies can be several meV off.", "Spins are parallel out to 5.26 Å, and opposed in all of the Ni–Ni pairs at 5.73 Å and in all at 6.72 Å. The spins form alternating (100) layers, 4.7 Å apart.", "This is the lowest state found from 11 collinear starts. The list's distances and energies, per Ni, are from rougher runs with fewer k-points, on the structure relaxed from parallel spins. With the full k-points, and relaxed only where that promised a gain, this state lies 1.7 meV per Ni below parallel spins. Relaxing this order promised next to no gain, so its structure is the one to which the parallel start relaxed. The list leaves out further states, from +0.1 up."]}}